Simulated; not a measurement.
{"formula": "Cu2HgGeSeS3", "space_group": "Cm", "property": "spontaneous polarisation and its reversal", "method": {"name": "r²SCAN, with a search for a non-polar structure from which the Berry phase could be followed, at 0 K", "program": "The DFT code, with our own scripts for that search", "known_error": "The error of these figures isn't known, since our tests against measurement counted no such run."}, "notes": ["Of four far references that were found, DFT was given only the one that a learned potential, PET-OMat, chose after relaxing each itself. No value here is the potential's.", "References were sought only in the crystal's primitive cell. An antipolar order that needs a larger cell wasn't tried, and could lie far lower, even below the crystal.", "The search can miss a real ferroelectric, as in our tests it did NaNO₂, which reverses by turning its groups.", "The values leave out spin–orbit coupling.", "The remaining notes are on the crystal's structure and ground state.", "r²SCAN puts Cu's and Ag's filled d levels too high, so such a compound's gap is typically 0.6 to 1.1 eV too narrow, and can close."], "caution": "Some of these results are doubtful; see the notes after them.", "values": {"spontaneous_polarisation_μC_per_cm2": null, "switching_barrier_upper_bound_meV_per_atom": null, "polar_well_depth_upper_bound_meV_per_atom": null, "ideal_switching_field_upper_bound_MV_per_cm": null}, "structure": {"cell": {"a": 7.894, "b": 7.877, "c": 6.596, "beta": 126.21}, "sites": [["Cu", "4b", 0, 0.2351, 0], ["Hg", "2a", 0.4911, 0, 0.4839], ["Ge", "2a", 0.9815, 0, 0.4806], ["Se", "2a", 0.3548, 0, 0.7649], ["S", "2a", 0.8938, 0, 0.7505], ["S", "4b", 0.3546, 0.2751, 0.2156]], "relaxed_in": "r²SCAN", "starting_structure": "a calculated one from the Open Quantum Materials Database"}, "ground_state": {"method": "r²SCAN", "program": "dft", "energy_above_hull_meV_per_atom": 24, "magnetic_order": "none"}, "notes_on_the_results": {"notes": ["This run failed a check, so its figures are only in these notes, as calculated, and aren't given as values. The non-polar structure that was found is so distant that, without a firm path to it, it says little of the polar well.", "No polarisation or barrier is given. The reference is a non-polar structure halfway to the reversed crystal, but it has no gap, or one under 0.15 eV, in r²SCAN (whose gaps are usually too narrow). Each atom is taken straight to a nearby place of its kind in the reversed copy, so routes on which a group turns far, and most on which layers slide, aren't tried.", "Relaxed with its symmetry held, the reference has space group P-1, and came out 373 meV per atom above the crystal.", "With its own axes and origin, it has a = 5.31 Å, b = 5.357 Å, c = 6.54 Å, alpha = 79.28°, beta = 78.92° and gamma = 89.46°, with Cu at 1a (0, 0, 0), Cu at 1e (0.5, 0.5, 0), Hg at 1f (0.5, 0, 0.5), Ge at 1g (0, 0.5, 0.5), Se at 1b (0, 0, 0.5), S at 1h (0.5, 0.5, 0.5) and S at 2i (0.1066, 0.6088, 0.0791).", "The reference lies so high that it says little of how firmly the crystal is polar, and no depth is given for the polar well.", "The search found only far references, which take a large shear, or a shift of over 1.2 Å for some atom or 0.56 Å as a root mean square. A real crystal may well not switch by so long a route."]}, "run_times": {"this_property": ["The learned potential PET-OMat, screening of polarisation-switching paths (8 atoms, 4 paths): 17 s on 4 vCPUs (AMD EPYC).", "r²SCAN relaxation, 3 runs (8 atoms): from 17 s (240 k-points, 4 steps) to 28 s (540 k-points, 4 steps) on 16 vCPUs (AMD EPYC), summing to 68 s.", "r²SCAN single point (8 atoms, 540 k-points): 17 s on 16 vCPUs (AMD EPYC).", "Together these used 24 vCPU-minutes."]}}